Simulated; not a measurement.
{"conductor": "PtAl (B20)", "space_group": "P2_13 (198)", "shape": "a free-standing wire along [100]", "atoms_in_the_bare_cut's_repeat": "Al3Pt3", "nominal_diameter_nm_at_r²SCAN's_lattice": 0.48, "series": ["The wires of PtAl (B20) along [100]"], "about": "The ballistic conductance counts the channels that are open along the current, with the atoms at rest. It's the most that this perfect periodic structure could pass, with ideal contacts, and isn't a resistivity: a real line conducts far less once it's longer than a mean free path, and roughness can scatter its surface's states most.", "method": "Plane-wave PAW DFT in VASP, in r²SCAN, PBEsol, RPBE and PBEsol+SOC, at 450 eV, with the datasets Al and Pt, about 11 Å of vacuum and no dipole correction. The structure is r²SCAN's, and in PBEsol and RPBE it's scaled evenly to that method's own bulk volume, without being relaxed again. PBEsol+SOC adds spin–orbit coupling to PBEsol's converged potential, without further self-consistency. The self-consistent run, which gives the work function, has a Gaussian smearing of 0.06 eV, and k-points that span 60 Å or more. In its fixed potential we took the bands and their slopes at 71 k-points in r²SCAN, on a mesh that is 10 times as fine near the Fermi level. Our own script then continued each level linearly across its cell of that mesh, found the chemical potential at 300 K, and averaged the number of open channels over the electrons' energies. The bulk's values are calculated likewise, along the same direction. The nominal diameter and cross-section are those of a cylinder that holds the conductor's atoms at the bulk's mean volume for an atom. The excess energy is at 0 K, over as much of the bulk crystal as its atoms make. 1 fΩ m² is 10⁻¹⁵ Ω m², and one quantum is 77.5 µS.", "structure_found_by": "Of the round cuts of about this diameter through the crystal, we took the one that breaks the fewest bonds for its girth and keeps near the formula, by a count of bonds and not by DFT. It keeps r²SCAN's bulk lattice along its axis, in the shortest repeat. PBEsol relaxed all its atoms, both as cut and from a shaken start with no symmetry. The shaken one ended no lower, to within 4 meV, so r²SCAN then relaxed the other. Longer repeats and other packings weren't searched, so it needn't be the lowest form, and a real wire might reconstruct or break up. r²SCAN's relaxation has 0.1 eV of smearing, and k-points that span 120 Å or more. With those it also tried a start with parallel moments and one with mixed signs. No moment of 0.1 μB stayed that lowers the cell by 3 meV, so the final runs start with no spin. r²SCAN was also searched again with its final run's settings, from parallel and mixed moments, and the lowest settled state is taken if it's over 3 meV lower, in that method alone and with no further relaxation.", "tests": "Our sums gave free electrons' exact conductance within 1% in one, two and three dimensions, but they can miscount at a node or a small gap, usually upwards, unless the mesh there is very fine. Several metals' bulk conductances are within about 1% of those that a second code, our DFT code, gave by another method, and CoSi's and CuAl2's within 3%. A finer mesh moved most tested bulks' by at most about 1%. In six wires, of Cu, Ru, Mo, NiAl, CoSi and NbAs, a cutoff of 600 eV, 5 Å more vacuum or denser k-points in the self-consistent run moved r²SCAN's conductance by at most 1.3%, its excess energy by 0.2% and its work function by 0.09 eV (2%). Two other settings matter more. ", "lab_check": "The conductance hasn't been checked against measurements. The work functions missed our check, on 24 clean faces of ten elements, in films of 1.5 nm or more, against Derry, Kern and Worth's recommended values (as arXiv:1902.07811 quotes them). On average r²SCAN's were 0.28 eV (5.9%) off, PBEsol's 0.20 eV (4.2%) and RPBE's 0.41 eV (8.7%), mostly too low, where our mark was 5%. Their changes between faces were 38 to 43% off, against a mark of 35%, though about 89% had the right sign.", "doubts": ["Some of these results are doubtful; see the notes after them."], "results": {"r²SCAN": {"ballistic_conductance_along": {"[100]": {"in_quanta_of_2e2_over_h": 3.0, "per_area_of_the_cross_section_per_fOhm_m2": 1.3, "the_bulk's_per_fOhm_m2": 0.202, "over_the_bulk's": 6.45, "quanta_with_the_chemical_potential_shifted_by_eV": {"-0.2": 2.95, "-0.1": 3.0, "+0.1": 3.17, "+0.2": 3.93}, "conductivity_over_the_bulk's_if_all_states_had_one_lifetime": 10.9}}, "density_of_states_at_the_chemical_potential_per_eV_and_atom_of_the_conductor": 0.357, "the_bulk's_density_of_states": 0.136, "work_function_eV": 4.5, "excess_energy_eV_per_atom": 1.424, "excess_energy_per_nominal_surface_J_m2": 1.87}, "PBEsol": {"lengths_scaled_by": 0.9981, "ballistic_conductance_along": {"[100]": {"in_quanta_of_2e2_over_h": 3.0, "per_area_of_the_cross_section_per_fOhm_m2": 1.31, "the_bulk's_per_fOhm_m2": 0.209, "over_the_bulk's": 6.27, "quanta_with_the_chemical_potential_shifted_by_eV": {"-0.2": 2.94, "-0.1": 3.0, "+0.1": 3.14, "+0.2": 3.91}, "conductivity_over_the_bulk's_if_all_states_had_one_lifetime": 10.7}}, "density_of_states_at_the_chemical_potential_per_eV_and_atom_of_the_conductor": 0.374, "the_bulk's_density_of_states": 0.149, "work_function_eV": 4.53, "excess_energy_eV_per_atom": 1.489, "excess_energy_per_nominal_surface_J_m2": 1.97}, "RPBE": {"lengths_scaled_by": 1.0133, "ballistic_conductance_along": {"[100]": {"in_quanta_of_2e2_over_h": 3.0, "per_area_of_the_cross_section_per_fOhm_m2": 1.27, "the_bulk's_per_fOhm_m2": 0.232, "over_the_bulk's": 5.47, "quanta_with_the_chemical_potential_shifted_by_eV": {"-0.2": 2.9, "-0.1": 2.99, "+0.1": 3.05, "+0.2": 3.74}, "conductivity_over_the_bulk's_if_all_states_had_one_lifetime": 9.43}}, "density_of_states_at_the_chemical_potential_per_eV_and_atom_of_the_conductor": 0.395, "the_bulk's_density_of_states": 0.185, "work_function_eV": 4.38, "excess_energy_eV_per_atom": 1.142, "excess_energy_per_nominal_surface_J_m2": 1.46}, "PBEsol+SOC": {"lengths_scaled_by": 0.9981, "ballistic_conductance_along": {"[100]": {"in_quanta_of_2e2_over_h": 3.0, "per_area_of_the_cross_section_per_fOhm_m2": 1.31, "the_bulk's_per_fOhm_m2": 0.198, "over_the_bulk's": 6.61, "quanta_with_the_chemical_potential_shifted_by_eV": {"-0.2": 2.66, "-0.1": 2.99, "+0.1": 3.01, "+0.2": 3.21}, "conductivity_over_the_bulk's_if_all_states_had_one_lifetime": 10.1}}, "density_of_states_at_the_chemical_potential_per_eV_and_atom_of_the_conductor": 0.483, "the_bulk's_density_of_states": 0.167}}, "agreement_on_the_conductance_per_area": {"[100]": {"range_across_methods_as_percent_of_their_mean": 3, "it_is": "above the bulk's in every method"}}, "inside_the_wire": {"about": "In r²SCAN. The shares of the conductance along [100] weigh each state by its projections on the atoms' spheres, which favour d orbitals.", "a_bond_joins_atoms_of_the_ideal_cut_within_A": 3.12, "percent_of_the_bulk's_bonds_lost": 56, "mean_change_in_a_bond's_length_percent": -3.2, "widest_distance_across_between_nuclei_A": 2.4, "percent_of_atoms_that_lost_a_bond": 100, "percent_of_the_conductance_on_those": 100}, "structure_in_r²SCAN": {"repeat_A": [[4.8774, 0.0, 0.0]], "currents'_directions": {"[100]": [1.0, 0.0, 0.0]}, "atoms_A": [["Pt", 0.251, 3.892, 7.917], ["Al", 4.316, 2.557, 5.975], ["Pt", 3.506, 4.909, 5.833], ["Al", 2.69, 3.899, 7.961], ["Pt", 1.878, 2.597, 5.996], ["Al", 1.067, 4.946, 5.81]]}, "notes_on_the_results": {"doubts": ["An atom moved by 0.9 Å from the ideal cut, so this has partly rebuilt itself, and may no longer have the named faces or the crystal's packing."]}, "run_times": ["r²SCAN relaxation of a bulk crystal, in VASP, 2 runs (8 atoms): 48 to 188 s each on 16 vCPUs (AMD EPYC).", "r²SCAN bands of a bulk crystal, in VASP (8 atoms): 1,477 s on 32 vCPUs (AMD EPYC).", "PBEsol relaxation of a bulk crystal, in VASP, 2 runs (8 atoms): 23 to 57 s each on 16 vCPUs (AMD EPYC, Intel Xeon).", "PBEsol bands of a bulk crystal, in VASP (8 atoms): 867 s on 32 vCPUs (Intel Xeon).", "RPBE relaxation of a bulk crystal, in VASP, 2 runs (8 atoms): 16 to 48 s each on 16 vCPUs (Intel Xeon).", "RPBE bands of a bulk crystal, in VASP (8 atoms): 452 s on 32 vCPUs (AMD EPYC).", "PBEsol bands with spin–orbit coupling of a bulk crystal, in VASP (8 atoms): 1,218 s on 32 vCPUs (Intel Xeon).", "PBEsol relaxation of a wire, in VASP, 2 runs (6 atoms): 146 to 267 s each on 16 vCPUs (AMD EPYC, Intel Xeon).", "r²SCAN relaxation of a wire, in VASP (6 atoms): 186 s on 16 vCPUs (Intel Xeon).", "r²SCAN single point of a wire, in VASP, 4 runs (6 atoms): 146 to 289 s each on 16 vCPUs (Intel Xeon).", "r²SCAN bands of a wire, in VASP (6 atoms): 509 s on 16 vCPUs (Intel Xeon).", "r²SCAN single point of a bulk crystal, in VASP (8 atoms): 320 s on 16 vCPUs (AMD EPYC).", "PBEsol bands of a wire, in VASP (6 atoms): 183 s on 16 vCPUs (AMD EPYC).", "PBEsol single point of a bulk crystal, in VASP (8 atoms): 139 s on 16 vCPUs (Intel Xeon).", "RPBE bands of a wire, in VASP (6 atoms): 195 s on 16 vCPUs (AMD EPYC).", "RPBE single point of a bulk crystal, in VASP (8 atoms): 107 s on 16 vCPUs (Intel Xeon).", "PBEsol bands with spin–orbit coupling of a wire, in VASP (6 atoms): 749 s on 16 vCPUs (Intel Xeon)."]}